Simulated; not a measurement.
{"formula": "Sr2ZnO3", "space_group": "Pnma", "property": "point defect", "of": {"defect": "Sr on Zn's site"}, "method": {"name": "r²SCAN supercell at one k-point, searched from several starting structures in PBEsol, corrected for its size, and set against HSE06's band edges", "program": "VASP 6.6.1, with our DFT code for the band edges and the permittivity, and pydefect 0.10.1 for the correction", "known_error": "This sort of defect wasn't checked systematically, but donors' levels deeper than 0.1 eV were 0.4 eV from measured ones on average, and anion vacancies' 0.6 eV, and localised holes were up to 0.8 eV too deep; formation energies were 0.5 eV off for Schottky and Frenkel pairs, nearly all in halides, and a like calculation of neutral oxygen vacancies was 0.8 eV off."}, "notes": ["Charges from +2 to −2 were calculated, in a supercell of 96 atoms whose images lie 10.0 Å apart. There, at one mean-value k-point, away from Γ, VASP relaxed 17 defect structures with PBEsol, and then, with r²SCAN, the best at each charge that the defect held. A relaxation stops, often at its first step in the second functional, once it is predicted to gain under 4 meV more in the first or 8 meV in the second, and that gain is counted. One that runs out of steps may have up to 50 meV left. The size correction (after Kumagai and Oba) uses a static permittivity of 12.6 to 13.7 by axis.", "O₂ is taken as no richer than at 1000 K and 1 bar, and all else is at 0 K.", "An electron that might trap itself beside it wasn't sought. Only the nearest neighbours are listed, so longer bonds may be left out. HSE06 often makes so wide a gap too narrow, by a few tenths of an eV or, in the widest, by over 2 eV, so levels may lie further from one edge or both than is given, and one just inside the true gap may be missed. The edges' error also passes into the formation energies of charged states, and of those with a shallow or localised carrier.", "The remaining notes are on the crystal's structure and ground state.", "The gap in r²SCAN is typically 20 to 30% too narrow, by our tests."], "caution": "Some of these results are doubtful; see the notes after them.", "values": {"host_band_gap_eV": 4.3, "stable_charges": [1, 0], "transition_levels": [{"charges": "+1/0", "above_valence_band_eV": 0.59, "below_conduction_band_eV": 3.71, "kind": "hole localised at the defect"}], "formation_energy_with_fermi_level_at_valence_band_top_eV": {"+1": 1.29, "0": 1.88}, "formation_energy_with_fermi_level_in_mid_gap_eV": 1.88, "growth_for_these_energies": {"favours_the_defect": "most", "chemical_potentials_from_elements_at_0_K_eV": {"Sr": -4.85, "Zn": -2.24}, "in_equilibrium_with": ["the phases into which the crystal would decompose, in its place", "solid SrO from the Materials Project", "solid SrZnO₂ from the Materials Project"]}, "unpaired_electrons": {"+1": 1, "0": 0}, "capture_of_a_carrier": {"charge_before": 1, "captures": "electron", "zero_phonon_line_eV": 3.71, "relaxation_energy_eV": 0.86, "mean_phonon_energy_meV": 45, "huang_rhys_factor": 18.9, "classical_barrier_to_nonradiative_capture_eV": 2.36, "emission_peak_if_radiative_eV": 2.85, "emission_width_at_300_K_eV": 0.55}}, "structure": {"cell": {"a": 7.222, "b": 3.485, "c": 13.917}, "sites": [["Sr", "4c", 0.0912, 0.25, 0.2175], ["Sr", "4c", 0.2196, 0.25, 0.9514], ["Zn", "4c", 0.1121, 0.25, 0.6248], ["O", "4c", 0.0197, 0.25, 0.4], ["O", "4c", 0.1655, 0.25, 0.7667], ["O", "4c", 0.363, 0.25, 0.5711]], "relaxed_in": "r²SCAN", "starting_structure": "a guess, made by putting other elements into another crystal's structure, and relaxing or resizing it with learned potentials"}, "ground_state": {"method": "r²SCAN", "program": "our DFT code", "energy_above_hull_meV_per_atom": 6, "magnetic_order": "none"}, "notes_on_the_results": {"notes": ["Aligned by the mean electrostatic potential, HSE06's valence-band top lies 0.79 eV below r²SCAN's, and its conduction-band bottom 0.22 eV above r²SCAN's, whose gap is 3.29 eV with the supercell's settings. Unless it is said below, a deep level stays put while those edges move, so its depth changes by that edge's shift.", "At the level (+1/0) the hole is localised on a single O (one with 5 Sr and 1 Zn neighbours). Its energy is taken from the orbital that it empties, in the distorted cell with that orbital filled, since r²SCAN would spread it out, and moves with the valence-band top from r²SCAN to HSE06.", "At a charge of 0, it has 5 O at 2.29 to 2.67 Å, where Zn had 4 O at 1.96 to 2.02 Å, and lies 0.4 Å off the site. At a charge of +1 the defect has the localised hole. 53% of its orbital is on one O, with 17% on another O and 12% on one Zn nearby. The first O's bond to Zn, of 2.02 Å, hardly changes, and its 5 bonds to Sr, of 2.54 to 2.71 Å, lengthen by between 0.03 and 0.28 Å.", "These energies put the crystal 6 meV per atom above its competing phases of other formulas, which is within the functional's error, so it is taken as level with them, which narrows the chemical potentials' range or fixes them.", "At a charge of +1 the defect can capture an electron from the conduction-band bottom, which frees 3.71 eV. The atoms then move, by 2.7 amu^½ Å in mass-weighted distance, and give 0.86 eV to phonons, so the emission peaks at 2.85 eV. Of that relaxation, 0.27 eV is the correction for the cell's size, mostly for the ions' polarisation beyond it. The motion and its forces are only those within the cell. By the forces that set off that motion, the phonons' mean energy is 45 meV, and so the Huang–Rhys factor is 19. That makes the band 0.47 eV wide at half its height in the cold, and 0.55 eV at 300 K. The two states' parabolas cross 2.4 eV up, which is the classical barrier to capture without light. Any error in HSE06's gap passes into these energies. Stiff modes rule the phonons' mean energy, so the Huang–Rhys factor is a lower bound. In our tests in GaN, this method's emission peaks were 0.15 to 0.9 eV too low.", "By this method a hole also traps itself in the perfect crystal, by 0.44 eV, so no more than the rest of its depth binds it to the defect.", "With the Fermi level at the valence-band top, the formation energy is 2.56 eV at a charge of +2. By these runs that charge is never stable, and in a larger cell the defect may not keep it."]}, "run_times": {"this_property": ["Our DFT code, r²SCAN single point (24 atoms, 30 k-points): 18 s on 4 vCPUs (AMD EPYC).", "Our DFT code, HSE06 single point (24 atoms, 24 k-points): 64 s on 16 vCPUs (AMD EPYC).", "Our DFT code, r²SCAN single point with band energies (24 atoms, 72 k-points, bands at 4 k-points): 26 s on 4 vCPUs (AMD EPYC).", "Our DFT code, r²SCAN DFPT Γ-point phonons, permittivity and Born charges with their ground state (24 atoms, 30 k-points, further k-points of its own for the field's response): 78 s on 16 vCPUs (AMD EPYC).", "pydefect, finite-size charge corrections, 19 runs: 3 to 10 s each on 4 vCPUs (AMD EPYC), summing to 70 s.", "Its runs, timed or not, include those on the perfect crystal, and any on an element, but not those behind its hull of competing phases."]}}